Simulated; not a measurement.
{"property": "migration barrier of a dopant or an impurity", "host": "GeO2", "host_structure": "α-quartz", "guest": "In", "defect": "interstitial In", "charge": 1, "unpaired_electrons": 0, "choice_of_charge": "A rough first look in r²SCAN tried the charges +3 and +1. This one was taken as the lowest of those over part of the gap. It needn't be the stable one at a given Fermi level.", "definition": "The highest point of the lowest path that was found on which the guest can travel without end in at least one direction, counted from the defect's lowest form (a form is a relaxed local minimum), at a fixed charge and spin. As for diffusion in equilibrium, the path needn't pass through that form, though a guest that starts there has to get out of it first. The guest may take a host atom's site while that atom stays beside it (within 3.3 Å for the lowest form, unless the path has a lower one, and about 4.7 Å on the way, or 0.3 Å more in the larger cell). It leaves out the energy to form the defect, and any trapping at others.", "method": "Plane-wave PAW DFT in our DFT code, on the host's r²SCAN lattice, with the supercell fixed and all atoms free. Forms were relaxed from many starts and joined by climbing-image elastic bands, in r²SCAN at 420 eV, in 72 sites with one mean-value k-point. The search then went on from its low forms and hops in 243 sites with the Γ point. In all it took 134 relaxations and 118 bands in r²SCAN. r²SCAN's barrier is from single points on the deciding structures, at 520 eV with one mean-value k-point. HSE06's adds to each of those the change from r²SCAN to HSE06 in the 72-site cell, where both relaxed the forms and the bands. HSE06 had no search of its own. The barrier has no spin polarisation. Single points at 420 eV, with the searches' k-points, then tested the lowest form and the highest saddle against r²SCAN's triplet and, if that lay under 2.5 eV above, against a start with opposite spins. Warnings about magnetism can come from those. A charged cell has a uniform background, and no correction, which would nearly cancel in a barrier. There is no zero-point, thermal, spin–orbit or added dispersion term.", "known_errors": "Against measured barriers of interstitials, r²SCAN missed 13 in covalent semiconductors, mostly silicon, by 0.11 eV on average (at worst 0.75 too low); 5 of H, Li and He in TiO₂, SnO₂ and In₂O₃ by 0.42 eV on average (at worst 1.15 too low); and 10 loosely measured ones, most in nitrides, by 0.43 eV on average (at worst 1.15 too low). HSE06 did about as well. None was of a halogen or in HfO₂, ZrO₂ or Al₂O₃, and a measured barrier can include trapping or be along a harder direction. The search can miss a lower form or path. A second one, with other random starts and twice the effort, moved 3 of 97 barriers by over 0.1 eV. VASP, on the same structures, came within 0.02 eV of 18 r²SCAN barriers of closed-shell defects in hosts with a gap, on average, and 0.11 at worst.", "doubts": ["Some of these results are doubtful; see the notes after them."], "migration_barrier_eV": {"r2SCAN": 0.59, "HSE06": 0.5}, "r2SCAN_barrier_is_for_travel": "along [0 0 1]", "directions": {"about": "These are r²SCAN's as relaxed, and those by extent count from form A. Directions and planes are in the conventional cell, and stand for their equivalents, which together may span more dimensions than one path does. All but the lowest had a lighter search, and so are upper bounds.", "r2SCAN_barriers_by_extent_of_travel_eV": {"along [0 0 1]": 0.58, "in all three dimensions": 1.72}}, "path": {"about": "Structures and energies here are r²SCAN's as relaxed, before the final single points, and energies count from form A. A letter stands for all of a form's copies by symmetry, and a hop may be taken either way. Up to five of the lowest forms are listed, with those on the path. Other atoms than those named may lie well off their sites.", "forms": {"A": {"r2SCAN_energy_eV": 0.0, "is": "In between the sites, with a displaced Ge atom 3.1 Å from it. Nearest to the guest are 5 O at 1.96 to 2.34 Å."}, "B": {"r2SCAN_energy_eV": 0.07, "is": "In between the sites, with a displaced Ge atom 3.1 Å from it. Nearest to the guest are 4 O at 1.96 to 2.21 Å and 1 O at 2.45 Å."}, "C": {"r2SCAN_energy_eV": 0.25, "is": "In between the sites. Nearest to the guest are 6 O at 2.03 to 2.41 Å."}, "D": {"r2SCAN_energy_eV": 0.37, "is": "In between the sites. Nearest to the guest are 5 O at 1.95 to 2.31 Å."}, "E": {"r2SCAN_energy_eV": 0.39, "is": "In between the sites, with a displaced Ge atom 3.2 Å from it. Nearest to the guest are 2 O at 1.95 to 1.96 Å and 2 O at 2.16 to 2.29 Å."}, "F": {"r2SCAN_energy_eV": 0.5, "is": "In between the sites. Nearest to the guest are 2 O at 2.40 Å and 4 O at 2.67 to 2.73 Å."}}, "hops": [{"hop": 1, "between": ["F", "F"], "largest_moves": "In by 2.1 Å", "r2SCAN_energies_along_it_eV": [0.5, 0.53, 0.56, 0.58, 0.55, 0.5], "is_the_highest": true}], "a_sequence_of_hops_that_repeats": [1], "at_the_highest_saddle": "Nearest to the guest are 2 O at 2.31 Å and 2 O at 2.60 Å.", "r2SCAN_top_of_the_lowest_path_found_that_passes_through_A_as_relaxed_eV": 1.65}, "r2SCAN_as_relaxed_by_sites_in_the_supercell_eV": {"72": 0.48, "243": 0.58}, "structures": {"about": "The cells are the host's r²SCAN ones. The atoms are those within 4.5 Å of the guest, in Å from it, as r²SCAN relaxed them. The saddle needn't lie beside the lowest form.", "space_group": "P3_121 (152)", "conventional_cell_ang": [[4.986, 0.0, 0.0], [-2.493, 4.318, 0.0], [0.0, 0.0, 5.677]], "supercell_ang": [[-7.48, 12.955, 0.0], [-7.48, -12.955, 0.0], [0.0, 8.637, 17.032]], "lowest_form": ["In 0.00 0.00 0.00", "O -0.93 0.80 1.52", "O 1.23 -1.62 0.08", "O -1.32 -1.59 -0.52", "O -1.08 1.13 -1.54", "O 0.99 2.09 -0.35", "Ge -0.54 2.77 -1.04", "Ge -0.27 -3.08 0.16", "O 1.95 -0.66 -2.37", "Ge 2.34 -1.97 -1.26", "O -0.52 -2.66 1.95", "O 1.95 1.76 2.23", "Ge -2.05 0.72 2.81", "Ge -2.99 -1.66 -1.04", "Ge 2.04 2.87 0.90", "Ge -2.06 0.61 -2.98", "O -1.40 3.44 0.28", "O 1.97 -0.82 3.26", "O -3.81 -1.05 0.36", "O -3.16 -0.61 -2.43", "O 3.91 0.08 1.31", "Ge 3.02 0.48 2.77", "O -0.44 -2.48 -3.36", "Ge 3.01 0.60 -2.98", "O -0.95 0.13 -4.21", "Ge -2.99 2.99 0.91", "O 3.97 0.96 -1.57", "O 1.97 1.93 -3.43", "O 1.87 -3.51 -1.90", "O -3.18 2.00 2.33", "O -2.99 -0.70 3.18", "O -3.77 2.28 -0.49", "O -0.51 3.65 -2.51"], "highest_saddle": ["In 0.00 0.00 0.00", "O -2.05 -0.94 0.50", "O 0.21 -2.25 -0.50", "O 1.50 1.55 1.45", "O 0.60 2.07 -1.45", "O 1.23 -1.18 2.39", "O -1.64 0.47 -2.40", "Ge -1.48 -2.56 0.00", "Ge 1.51 2.61 0.00", "Ge 2.37 0.09 1.95", "Ge -1.11 2.09 -1.95", "O -1.97 2.55 -0.50", "O 3.20 -0.43 0.50", "Ge -2.88 -0.20 1.89", "Ge 1.27 -2.59 -1.89", "O -1.67 0.29 3.06", "O 1.08 -1.30 -3.07", "O -1.24 2.92 2.32", "O 3.15 0.39 -2.33", "O -1.52 -3.44 1.47", "O -2.22 -3.04 -1.47", "O -3.78 1.16 1.30", "O 2.89 -2.70 -1.30", "O 0.81 4.09 0.56", "O 3.14 2.75 -0.56", "Ge -1.13 1.84 3.70", "Ge 2.16 -0.06 -3.70", "Ge -3.64 2.28 -0.03", "Ge 3.80 -2.01 0.03"]}, "notes_on_the_results": {"doubts": ["The lowest form's or the saddle's largest moves, in the smaller cell and then in HSE06, add up to over 0.8 Å, so HSE06's value is less sure."]}, "warnings_in_any_run_including_those_set_aside": {"cutoff_below_recommended": "The cutoff of 420 eV is below the recommended 500 eV.", "barrier_in_doubt": "The path is highest at an end point, so it has no barrier, to the accuracy of force_tolerance.", "neb_end_point": "The first end point is at least 0.005 eV higher than another geometry on the same side of the energy maximum, so the barrier from this end point is underestimated.", "lost_moment": "An atom or the cell lost its initial magnetic moment."}, "run_times": ["a first look at one charge, with several r²SCAN relaxations side by side, in our DFT code (73 atoms): 158 s on 16 vCPUs (AMD EPYC).", "a stretch of the search, which is many r²SCAN relaxations and elastic bands, in our DFT code, 3 runs (73 to 244 atoms): 3,337 to 6,401 s each on 16 vCPUs (AMD EPYC).", "r²SCAN single point, in our DFT code, 2 runs (73 atoms): 14 to 15 s each on 16 vCPUs (AMD EPYC).", "r²SCAN single point, at the higher cutoff and on the finer mesh, in our DFT code, 3 runs (244 atoms): 72 to 77 s each on 16 vCPUs (AMD EPYC).", "relaxations in r²SCAN and then in HSE06, in our DFT code, 2 runs (73 atoms): 88 to 93 s each on 16 vCPUs (AMD EPYC).", "elastic bands in r²SCAN and then in HSE06, with their ends' relaxations, in our DFT code (73 atoms): 352 s on 16 vCPUs (AMD EPYC).", "HSE06 single point, in our DFT code (73 atoms): 44 s on 16 vCPUs (AMD EPYC).", "r²SCAN single points that test a closed shell against spin-polarised states, in our DFT code, 2 runs (73 to 244 atoms): 50 to 228 s each on 16 vCPUs (AMD EPYC).", "r²SCAN and HSE06 single points that test a closed shell against spin-polarised states, in our DFT code (73 atoms): 155 s on 16 vCPUs (AMD EPYC)."]}